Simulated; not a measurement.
{"film": "amorphous HfSiO₄", "gas": "H₂O", "method": "Plane-wave PAW DFT in VASP 6.6.1, at Γ, in fixed periodic cells with one neutral molecule or atom of the gas. The learned potential PET-MAD-S 1.6, with D3, proposed the sites and paths, and chose the optimiser's steps. Any structure here was then relaxed on r²SCAN+rVV10's own forces, with a cutoff of 400 eV and VASP's standard PAW datasets for most non-metals. Those settings also gave the vibrations, and leave multiple bonds such as N₂'s about 1% too long. Energies are single points at those structures, with more accurate datasets and a cutoff of 600 eV, in r²SCAN+rVV10, rev-vdW-DF2, PBE0-D3(BJ) and r²SCAN. The last lacks long-range dispersion, and any of them may prefer another site or path than the first's. Spin is assumed to be absent. Energies have no zero-point or thermal term, unless they say so.", "cells": "The film is modelled by 6 periodic cells, with no surface, which were chosen from 8 for a low energy, a wide gap and few dangling bonds. First the learned potential PET-MAD-S 1.6 quenched them from the melt at a median of about 70 K/ps, with springs to keep hot anions from pairing. r²SCAN, in an earlier build of our DFT code, then aged each by keeping whichever of over 100 local disturbances lowered it, and r²SCAN+rVV10 relaxed it to zero stress. This case tried 5 of them, with their atoms relaxed again in VASP.", "check_against_measurements": "This case has no verdict of its own. r²SCAN+rVV10's medians, with zero-point energy, were compared with measurements by marks that were set beforehand. Plain, melt-quenched amorphous SiO₂ passes, against silica glass. For He, Ne, H₂, O₂, Ar and N₂ the barriers to diffusion are off by 0.11 eV (14%) on average, and the permeabilities, at 200 to 1,000 °C, by a factor of 5. With Kr too, the permeabilities' activation energies are off by 0.16 eV (19%). Ar's barriers are too high, and O₂'s and N₂'s too low. SiO₂ of ordinary density that was built by bond switching is too open: its permeabilities are about 30 times too high, and their activation energies just miss their mark of 25%. A looser set of four barriers to diffusion, whose real films may differ from these cells, is off by 44%, and misses its mark of 35%. He's in amorphous ZrSiO₄ is within 1%, and water's is too low by under 10% in SiO₂ and by about a quarter in porous SiCOH, but H₂'s in hydrogenated carbon is six times too high. Against membranes that probably have pores or defects, with no mark, the activation energies of He and H₂ in SiC:H are six to eight times too high, and in the most methylated SiCOH, He's is about 20% too high and CO₂'s a third of the measured one. So a deposited film may pass a gas far more easily than these cells do.", "known_errors": "These are of the barrier to permeation in r²SCAN+rVV10, with percentages of the values' mean size. A case's cells scatter by 0.42 eV (37%) on average, as a standard deviation, so a median of five is itself rough. In cells of 22 films, nearly all of light elements, eight k-points or single points in a second code (our DFT code) each moved it by under 0.01 eV (under 1%) on average. Relaxing at the final settings moved it by 0.02 eV (1%), mostly through one cell that fell by a fifth. In the learned potential, eight copies of the cell with one molecule lowered it by 0.04 eV (3%) on average, and by up to 0.12 eV, in the 20 that converged. A harder search from another seed gave the same value, to 0.03 eV, in 24 of 28 cells, a lower one in two, a higher one in one, and no path in one. ", "film_alone": {"atoms_in_a_cell": {"Hf": 18, "O": 72, "Si": 18}, "density_g_per_cm3": 5.44, "median_gap_at_Γ_eV": {"r²SCAN+rVV10": 4.67, "rev-vdW-DF2": 4.16, "PBE0-D3(BJ)": 6.6, "r²SCAN": 4.69}}, "definitions": "A cell's path is the lowest that was found on which the gas can go on without end, in any one direction, through the periodic film. A window is a narrow place between two voids, and a top is a maximum of the energy along a path. The barrier to permeation is the highest top's energy minus the free gas's, and is negative where the whole path lies below that. The barrier to diffusion is that top's energy minus the cell's lowest site's, for a gas that has come to equilibrium among the sites. The gas has to stay whole, with no new covalent bond, though it may bind to a metal's ion, and H₂O, NH₃, HF and H₂ to any cation. Nothing here includes pinholes, cracks, grain boundaries, pores wider than a cell or transport after a reaction, any of which can carry far more in a real film. The potential searched the windows, dropping any hop in which the gas reacts, and it alone shows that a path joins up. DFT converged those of its tops that could be the highest, and their rivals, and then relaxed to both sides of the highest. A ring is a loop of the film's bonds at that top. The gas is followed in straight lines from the top to the minima on both sides, and may cross the smallest ring well before or after the top, which counts only if that ring is still whole. A larger ring is also named if one was found around the gas at the top. A top's lowest vibration is taken for the one along the path, and is left out. The gas's vibrations are harmonic, with the film held. One whose force constant is negative or under 0.05 eV/Å² is listed as soft, and is raised to that wherever it's used. The film's strain energy is that of its atoms as they stand, with the gas taken away, minus the relaxed film's. Two of the film's atoms count as bonded up to 0.33 Å beyond their covalent radii's sum, but not a metal to a metal, Si or Ge, nor two cations that only share an edge. A bond is listed as broken or made only if their distance also changes by more than 0.5 Å.", "cells_with_a_value": 5, "doubts": ["Some of these results are doubtful; see the notes after them."], "median_barrier_to_permeation_eV": {"r²SCAN+rVV10": 0.32, "rev-vdW-DF2": 0.58, "PBE0-D3(BJ)": 0.38, "r²SCAN": 0.55}, "methods_with_dispersion_agree_on_that": {"on_the_sign": true, "spread_eV": 0.26, "as_a_percent_of_r²SCAN+rVV10's": 81}, "median_barrier_to_diffusion_eV": {"r²SCAN+rVV10": 1.59, "rev-vdW-DF2": 1.64, "PBE0-D3(BJ)": 1.56, "r²SCAN": 1.59}, "r²SCAN+rVV10's_medians_with_the_gas's_zero-point_energy_eV": {"permeation": 0.43, "diffusion": 1.59}, "rough_permeability": {"about": "By transition-state theory at each cell's highest top alone: (kT/h) × (q_top/q_gas) × exp(−E/kT) × L²/(3V) ÷ RT. E is the barrier to permeation with no zero-point energy, L the path's repeat and V the cell's volume. q_top is the partition function of the gas's vibrations there, less the lowest, and q_gas the free ideal gas's in a unit volume, both from the bottoms of their wells. Every method takes r²SCAN+rVV10's vibrations. For a dilute gas, the flux through a film is this times the difference in pressure, divided by the thickness. It leaves out other paths and tops, tunnelling, the film's own motion and any change in the film on heating. It's therefore uncertain by a power of ten at best, and by many where the barrier is high, the film is cold or the cells differ. At 25 °C the median cell's lowest site would be half full at about 1e-9 Pa, above which the gas isn't dilute and this may not hold.", "median_log10_of_mol_per_m_s_Pa": {"25 °C": {"r²SCAN+rVV10": -22.5, "rev-vdW-DF2": -27.0, "PBE0-D3(BJ)": -23.6, "r²SCAN": -26.4}, "200 °C": {"r²SCAN+rVV10": -20.1, "rev-vdW-DF2": -22.9, "PBE0-D3(BJ)": -20.8, "r²SCAN": -22.6}, "400 °C": {"r²SCAN+rVV10": -18.8, "rev-vdW-DF2": -20.8, "PBE0-D3(BJ)": -19.3, "r²SCAN": -20.6}, "900 °C": {"r²SCAN+rVV10": -17.4, "rev-vdW-DF2": -18.6, "PBE0-D3(BJ)": -17.7, "r²SCAN": -18.4}}, "r²SCAN+rVV10's_in_each_cell": {"25 °C": [-28.7, -22.5, -28.4, -16.5, -19.6], "200 °C": [-24.0, -20.1, -23.9, -16.1, -18.2], "400 °C": [-21.6, -18.8, -21.6, -15.9, -17.4], "900 °C": [-19.1, -17.4, -19.1, -15.5, -16.4]}}, "by_cell": {"cell 1": {"search": "The potential tried 74 windows and relaxed 97 hops among 62 sites, in 71,566 force calls. The path repeats after 11.6 Å. DFT was run at 2 of its 9 tops, and at 12 of rival paths.", "highest_top": {"energy_above_the_free_gas_eV": {"r²SCAN+rVV10": 0.66, "rev-vdW-DF2": 0.86, "PBE0-D3(BJ)": 0.71, "r²SCAN": 0.89}, "r²SCAN+rVV10": {"it_is": "a converged saddle", "zero-point_energy_above_the_free_gas's_eV": 0.13, "gas's_wavenumbers_per_cm": [300, 360, 450, 690, 980, 1640, 3310, 3740], "gas's_bonds_Å": [0.971, 0.989], "nearest_contacts_Å": "H···O 1.60, O···Si 1.99, H···O 2.27, H···O 2.31, H···O 2.38, H···Si 2.43", "gas's_Bader_charge": -0.02, "from_its_centre_to_the_untouched_film's_nearest_atom_Å": 1.46, "film's_largest_move_Å": "O 1.01", "film's_strain_energy_eV": 1.51, "film's_bonds_changed": "none", "gas's_atoms_from_its_centre_Å": "O 0.03 -0.05 -0.03; H 0.15 0.27 0.90; H -0.62 0.57 -0.41", "film's_atoms_within_4_Å_of_that_centre": "Si -0.47 -1.98 -0.06; O -1.31 -1.50 -1.37; O -0.72 -1.76 1.58; O 0.08 1.29 2.13; O 1.13 -2.25 -0.19; O 0.14 2.69 -0.12; Si 0.80 2.56 1.37; Si -1.60 -0.53 -2.60; O -0.29 0.23 -3.14; O 2.29 2.00 1.10; O 1.61 1.82 -2.23; O -2.75 0.49 -2.03; Si 2.39 -2.22 -1.12; Si 0.76 3.07 -1.56; O 2.11 -1.37 -2.49; O -1.01 -3.52 -0.18; Si -0.37 0.78 3.62; O 3.62 -1.50 -0.33; Hf -0.06 -2.20 3.33"}}, "barrier_to_diffusion_eV": {"r²SCAN+rVV10": 2.03, "rev-vdW-DF2": 2.11, "PBE0-D3(BJ)": 1.97, "r²SCAN": 2.04}, "the_step_across_that_top_in_r²SCAN+rVV10": {"gas's_move_Å": 4.5, "film's_largest_move_Å": 0.5, "smallest_ring_found_that_the_gas_passes_through": "Hf₂Si₅O₇", "top_above_the_minima_on_its_two_sides,_at_the_relaxations'_settings_eV": [1.15, 0.82]}}, "cell 2": {"search": "The potential tried 74 windows and relaxed 74 hops among 51 sites, in 55,430 force calls. The path repeats after 15.7 Å. DFT was run at 4 of its 14 tops, and at 8 of rival paths. It found a dip beside the highest, and so searched on beyond that.", "highest_top": {"energy_above_the_free_gas_eV": {"r²SCAN+rVV10": 0.32, "rev-vdW-DF2": 0.58, "PBE0-D3(BJ)": 0.38, "r²SCAN": 0.55}, "r²SCAN+rVV10": {"it_is": "a converged saddle", "zero-point_energy_above_the_free_gas's_eV": 0.12, "gas's_wavenumbers_per_cm": [330, 400, 620, 710, 830, 1580, 3270, 3470], "gas's_bonds_Å": [0.982, 0.99], "nearest_contacts_Å": "H···O 1.70, H···O 1.75, H···O 2.24, O···Hf 2.26, H···Si 2.44, O···O 2.58", "gas's_Bader_charge": 0.01, "from_its_centre_to_the_untouched_film's_nearest_atom_Å": 1.37, "film's_largest_move_Å": "O 1.29", "film's_strain_energy_eV": 1.8, "film's_bonds_changed": {"broken": {"Hf–O": 2}}, "gas's_atoms_from_its_centre_Å": "O 0.04 -0.05 0.00; H -0.17 0.56 0.75; H -0.46 0.22 -0.81", "film's_atoms_within_4_Å_of_that_centre": "Hf 1.59 -1.68 -0.20; O 0.51 2.04 1.38; O -2.30 -1.00 -0.40; O 2.62 0.00 0.07; O -1.02 0.09 -2.41; Si -1.66 -2.08 0.60; Hf 2.15 1.85 0.36; O 0.89 -1.67 -2.16; O -0.34 -2.90 0.04; O -1.65 -1.68 2.14; Si -2.44 -0.62 -1.97; O 1.61 -2.16 1.74; Si 0.20 -0.68 -3.21; O 1.65 2.31 -1.70; Si -0.26 2.72 2.63; O 1.11 0.55 -3.75; Si 2.22 1.41 -2.98; O 2.16 -0.09 3.36"}}, "barrier_to_diffusion_eV": {"r²SCAN+rVV10": 1.59, "rev-vdW-DF2": 1.64, "PBE0-D3(BJ)": 1.56, "r²SCAN": 1.59}, "the_step_across_that_top_in_r²SCAN+rVV10": {"gas's_move_Å": 1.1, "film's_largest_move_Å": 0.9, "top_above_the_minima_on_its_two_sides,_at_the_relaxations'_settings_eV": [0.3, 0.14]}}, "cell 3": {"search": "The potential tried 73 windows and relaxed 55 hops among 52 sites, in 49,508 force calls. The path repeats after 11.5 Å. DFT was run at 3 of its 7 tops, and at 6 of rival paths.", "highest_top": {"energy_above_the_free_gas_eV": {"r²SCAN+rVV10": 0.64, "rev-vdW-DF2": 0.81, "PBE0-D3(BJ)": 0.8, "r²SCAN": 0.9}, "r²SCAN+rVV10": {"it_is": "a structure that was relaxed across the path, where the energy was still rising", "zero-point_energy_above_the_free_gas's_eV": 0.13, "gas's_wavenumbers_per_cm": [330, 520, 530, 620, 830, 1640, 3240, 3720], "gas's_bonds_Å": [0.972, 0.996], "nearest_contacts_Å": "H···O 1.71, H···O 2.00, O···Hf 2.17, H···O 2.20, H···O 2.29, H···O 2.37", "gas's_Bader_charge": 0.03, "from_its_centre_to_the_untouched_film's_nearest_atom_Å": 1.93, "film's_largest_move_Å": "O 0.63", "film's_strain_energy_eV": 1.0, "film's_bonds_changed": "none", "gas's_atoms_from_its_centre_Å": "O 0.04 -0.05 -0.01; H -0.90 -0.08 0.31; H 0.21 0.90 -0.14", "film's_atoms_within_4_Å_of_that_centre": "Hf 1.46 -1.15 1.22; O -1.09 1.24 -1.62; Si -1.00 -0.25 -2.28; O 1.48 0.81 1.86; O -1.13 1.72 1.56; O -1.75 -1.38 -1.37; O -0.12 -2.32 1.23; O -2.52 -0.26 0.83; O 0.46 -0.79 -2.65; Si 0.09 1.14 2.57; O -0.45 -0.30 3.14; Si -2.67 1.40 1.14; O 2.70 -1.79 -0.15; Si -2.98 -1.43 -0.34; Hf -1.66 -2.02 2.35; O -3.11 2.33 -0.13; Hf -1.52 3.13 -1.80"}}, "barrier_to_diffusion_eV": {"r²SCAN+rVV10": 2.44, "rev-vdW-DF2": 2.36, "PBE0-D3(BJ)": 2.48, "r²SCAN": 2.46}, "the_step_across_that_top_in_r²SCAN+rVV10": {"gas's_move_Å": 0.4, "film's_largest_move_Å": 0.2, "top_above_the_minima_on_its_two_sides,_at_the_relaxations'_settings_eV": [1.93, 1.91]}}, "cell 4": {"search": "The potential tried 73 windows and relaxed 88 hops among 50 sites, in 66,156 force calls. The path repeats after 11.0 Å. DFT was run at 6 of its 12 tops, and at 6 of rival paths. It found a dip beside the highest, and so searched on beyond that.", "highest_top": {"energy_above_the_free_gas_eV": {"r²SCAN+rVV10": -0.02, "rev-vdW-DF2": 0.15, "PBE0-D3(BJ)": 0.09, "r²SCAN": 0.22}, "r²SCAN+rVV10": {"it_is": "a converged saddle", "zero-point_energy_above_the_free_gas's_eV": 0.1, "gas's_wavenumbers_per_cm": [200, 220, 330, 500, 650, 1590, 3680, 3790], "gas's_bonds_Å": [0.968, 0.973], "nearest_contacts_Å": "H···O 2.01, H···O 2.19, O···O 2.57, H···O 2.60, H···O 2.63, H···O 2.64", "gas's_Bader_charge": 0.01, "from_its_centre_to_the_untouched_film's_nearest_atom_Å": 2.25, "film's_largest_move_Å": "O 0.50", "film's_strain_energy_eV": 0.53, "film's_bonds_changed": "none", "gas's_atoms_from_its_centre_Å": "O 0.02 0.06 -0.01; H 0.52 -0.73 0.22; H -0.89 -0.26 -0.09", "film's_atoms_within_4_Å_of_that_centre": "O -1.21 -2.24 -0.27; O 0.48 2.58 -0.22; O 0.19 1.45 2.25; O -0.16 -1.18 -2.44; Si -0.35 2.48 1.14; Si 1.35 2.05 -1.43; O -1.89 2.13 0.73; Si -0.46 0.31 -2.93; O -1.64 1.18 -2.26; O 0.85 1.22 -2.72; O 1.47 -2.54 1.03; Si -0.53 -2.55 -1.72; O 2.31 -0.27 2.12; O 2.71 1.37 -0.96; Si 1.35 0.75 3.08; O -3.41 0.02 -0.66; O 0.82 -3.40 -1.36; Si 2.31 -1.96 2.26"}}, "barrier_to_diffusion_eV": {"r²SCAN+rVV10": 1.33, "rev-vdW-DF2": 1.28, "PBE0-D3(BJ)": 1.4, "r²SCAN": 1.35}, "the_step_across_that_top_in_r²SCAN+rVV10": {"gas's_move_Å": 3.4, "film's_largest_move_Å": 0.8, "smallest_ring_found_that_the_gas_passes_through": "Si₇O₇", "top_above_the_minima_on_its_two_sides,_at_the_relaxations'_settings_eV": [0.64, 0.06]}}, "cell 5": {"search": "The potential tried 73 windows and relaxed 66 hops among 49 sites, in 44,229 force calls. The path repeats after 11.7 Å. DFT was run at 3 of its 11 tops, and at 3 of rival paths.", "highest_top": {"energy_above_the_free_gas_eV": {"r²SCAN+rVV10": 0.16, "rev-vdW-DF2": 0.31, "PBE0-D3(BJ)": 0.27, "r²SCAN": 0.38}, "r²SCAN+rVV10": {"zero-point_energy_above_the_free_gas's_eV": 0.11, "gas's_wavenumbers_per_cm": [230, 300, 430, 480, 590, 1620, 3570, 3790], "gas's_bonds_Å": [0.968, 0.977], "nearest_contacts_Å": "H···O 1.77, H···O 2.52, O···O 2.54, O···Si 2.65, H···O 2.72, O···O 2.74", "gas's_Bader_charge": 0.0, "from_its_centre_to_the_untouched_film's_nearest_atom_Å": 1.82, "film's_largest_move_Å": "O 0.77", "film's_strain_energy_eV": 0.58, "film's_bonds_changed": "none", "gas's_atoms_from_its_centre_Å": "O -0.02 0.05 0.03; H 0.63 -0.59 0.36; H -0.25 -0.24 -0.87", "film's_atoms_within_4_Å_of_that_centre": "O -1.18 0.21 2.28; O -1.09 -1.48 -1.82; O 2.15 0.30 -1.44; Si -2.18 -0.69 1.40; O -1.57 -2.11 0.90; O -0.42 2.54 1.09; Si -0.42 1.61 2.41; O -3.04 0.10 0.27; Si 0.83 2.95 0.15; O 2.21 2.10 0.46; O 0.46 2.75 -1.42; O 1.09 1.34 2.84; Si 3.12 1.13 -0.43; Hf -1.09 -3.19 -0.62; Si 2.57 -0.57 -2.69; O 0.80 -3.67 -0.40; O 2.67 -1.51 2.23; O 3.92 -0.05 0.40; O 1.36 -1.01 -3.62"}}, "barrier_to_diffusion_eV": {"r²SCAN+rVV10": 1.56, "rev-vdW-DF2": 1.58, "PBE0-D3(BJ)": 1.54, "r²SCAN": 1.58}, "the_step_across_that_top_in_r²SCAN+rVV10": {"gas's_move_Å": 2.3, "film's_largest_move_Å": 0.6, "smallest_ring_found_that_the_gas_passes_through": "Hf₂Si₅O₇", "top_above_the_minima_on_its_two_sides,_at_the_relaxations'_settings_eV": [1.23, 0.08]}}}, "notes_on_the_results": {"doubts": ["The gas broke up or bonded to the film in 48 of the learned potential's 1174 relaxations to a site. Those runs are left out. Many starts force it into tight places, so that share isn't a likelihood. Such a reaction could hold it more tightly, or carry it through in another form. A path also has to go round any hop in which it reacts, which can make the barrier far higher.", "The search in cell 1 stopped at its limit, so a lower path is more likely to have been missed there.", "In r²SCAN+rVV10 the gas stops in a dip beside cell 2's highest top, and the top beyond that dip wasn't found, so the value is only a lower bound for that path.", "Across cell 3's highest top the gas's centre moves only 0.4 Å, so there it only turns or shifts, and a lower path may avoid that.", "At cell 3's highest top, no saddle was accepted, and the energy was still rising along the proposed direction, so that value could be too low or too high.", "In cell 4, r²SCAN+rVV10 confirmed no saddle at 1 of the path's tops, and slid well aside and below the proposal there, so the value may be too low.", "The search in cell 4 stopped at its limit, so a lower path is more likely to have been missed there."]}, "run_times": ["r²SCAN+rVV10 relaxation and vibrations of the free gas, in VASP (3 atoms): 507 s on 16 vCPUs (Intel Xeon).", "single points in r²SCAN+rVV10, then rev-vdW-DF2, then r²SCAN, then PBE0-D3(BJ), in VASP, 16 runs (3 to 111 atoms): 158 to 3,347 s each on 16 vCPUs (AMD EPYC, Intel Xeon).", "r²SCAN+rVV10 relaxation of the film alone, in VASP, 12 runs (108 atoms): 351 to 1,922 s each on 16 vCPUs (AMD EPYC).", "the search for sites and paths with the learned potential PET-MAD-S 1.6, 5 runs (111 atoms): 4,870 to 10,429 s each on 16 vCPUs (AMD EPYC, Intel Xeon).", "r²SCAN+rVV10 relaxation of the gas at a site, in VASP, 15 runs (111 atoms): 285 to 1,146 s each on 16 vCPUs (AMD EPYC, Intel Xeon).", "r²SCAN+rVV10 search for the saddle at a top, in VASP, 55 runs (111 atoms): 416 to 3,755 s each on 16 vCPUs (AMD EPYC, Intel Xeon).", "r²SCAN+rVV10 relaxations from both sides of the highest top, in VASP, 5 runs (111 atoms): 1,126 to 3,949 s each on 16 vCPUs (AMD EPYC).", "single points in r²SCAN+rVV10, in VASP, 10 runs (108 atoms): 342 to 1,638 s each on 16 vCPUs (AMD EPYC, Intel Xeon).", "r²SCAN+rVV10 vibrations of the gas in the held film, in VASP, 10 runs (111 atoms): 874 to 2,401 s each on 16 vCPUs (AMD EPYC, Intel Xeon)."]}